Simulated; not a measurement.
{"material": "amorphous Si₈₂B₁₃Al₅ oxynitride with 56% N", "family": "silicate glasses and oxynitrides", "design": {"base": "Si", "second": "B", "second_percent": 13, "third": "Al", "third_percent": 5, "fourth": null, "fourth_percent": 0, "nitrogen": 56}, "nominal_atomic_percent": {"Al": 2.01, "B": 5.22, "N": 33.53, "O": 26.34, "Si": 32.9}, "method": "One cell of this glass, which learned potentials quenched from the melt and DFT then relaxed. One cell's values scatter about the glass's. Springs kept the hot anions from pairing. So fast a quench leaves more disorder than a real glass has, and the composition may really crystallise or unmix. VASP then calculated the cells in r²SCAN+rVV10 at one k-point, without spin. A cell counts as relaxed if no force is over 0.15 eV/Å. A learned potential proposes how the ions follow a strain or a field, and directions in which it slides are pinned. That can leave one cell's modulus a fifth too high. The moduli are Voigt's averages, an upper bound. Neighbours are counted within 1.32 times the cation's usual distance to its three nearest anions, and their means are over the cations. The mean bond length averages each kind of bond's median. The formation energy is from the elements' crystals and molecules, whose runs had their own cutoff and k-meshes, with no correction. The electrons' responses are plain r²SCAN's. The spectrum is of independent electrons on a finer mesh, with the empty bands raised by HSE06's shift. Tauc's line is fitted where α is 30,000 to 200,000 per cm, and no gap is given where it ends well below the cells' lowest transitions. The index is at 633 nm, from ε∞ in a finite field, with that spectrum's dispersion.", "check_against_measurements": {"summary": "Against measurements on dense films and bulk glasses of oxides and oxynitrides, this method's mean error, and its root-mean-square error in a change, were: density 1% low and 5% (45 cases); Young's modulus 18% low and 21% (29 cases); index 1% high and 3% (34 cases); dielectric constant κ 3% low and 37% (76 cases); Tauc gap 13% low and 23% (31 cases, and 1 with no value). Over amorphous materials of all sorts, they were 1% high and 2% for 50 bond lengths, and 1% high and 13% for 53 coordination numbers. No formation energy or thermal conductivity was compared.", "properties": {"density": {"bar": "met", "least_change_taken_as_resolved": "12%"}, "Young's modulus": {"bar": "missed, with an error in a change of 21% (23% among films), against a bar of 11% and 64% for predicting no change", "least_change_taken_as_resolved": "26%"}, "refractive index": {"bar": "missed, with an error in a change of 4.1% among films, against a bar of 3.5% and 19% for predicting no change", "least_change_taken_as_resolved": "7%"}, "dielectric constant κ": {"bar": "missed, with an error in a change of 37% (45% among films), against a bar of 15% and 90% for predicting no change", "least_change_taken_as_resolved": "57%"}, "Tauc gap": {"bar": "missed, with an error in a change of 23%, against a bar of 9% and 39% for predicting no change", "least_change_taken_as_resolved": "26%"}, "mean bond length": {"bar": "missed, with an error in a change of 2.7% among films, against a bar of 2% and 22% for predicting no change", "least_change_taken_as_resolved": "4%"}, "mean coordination number": {"bar": "missed, with an error in a change of 13% (15% among films), against a bar of 10% and 69% for predicting no change", "least_change_taken_as_resolved": "17%"}}}, "caution": "Some of these results are doubtful; see the notes after them.", "atoms_in_the_cell": {"Al": 2, "B": 5, "N": 33, "O": 25, "Si": 32}, "density_g_per_cm3": 2.771, "youngs_modulus_gpa": 191.724, "mean_coordination": 3.949, "mean_bond_length_angstrom": 1.684, "formation_energy_ev_per_atom": -1.783, "static_dielectric_constant": 6.419, "refractive_index": 1.803, "tauc_gap_ev": 5.001, "bulk_modulus_gpa": 126.747, "shear_modulus_gpa": 76.819, "electronic_dielectric_constant": 3.183, "hse06_gap_between_levels_at_gamma_ev": 4.876, "failures": [], "structure_from_the_learned_potential": {"cubic_cell_side_angstrom": 10.399, "positions_angstrom": {"Al": [[8.84, 9.068, 9.543], [5.668, 10.063, 2.885]], "B": [[6.294, 3.121, 9.457], [4.804, 1.935, 0.725], [1.123, 7.4, 0.529], [3.339, 5.801, 6.3], [2.267, 3.509, 5.712]], "N": [[3.106, 8.159, 8.199], [5.313, 3.914, 8.802], [2.39, 9.978, 2.842], [1.89, 6.302, 6.934], [7.212, 3.9, 3.535], [8.127, 0.152, 10.276], [2.95, 2.233, 5.598], [6.269, 7.161, 0.165], [3.828, 3.093, 0.667], [4.321, 7.995, 1.315], [4.618, 0.733, 4.244], [6.864, 4.728, 6.148], [7.15, 5.928, 8.156], [1.777, 8.645, 0.747], [0.08, 0.388, 1.545], [4.434, 3.426, 3.378], [0.451, 6.594, 1.559], [4.713, 0.847, 1.679], [4.918, 8.73, 3.973], [5.281, 6.166, 3.215], [5.485, 9.665, 9.556], [5.292, 9.21, 6.744], [2.638, 7.225, 3.12], [2.262, 2.019, 2.702], [8.93, 4.564, 1.138], [0.586, 1.054, 4.635], [1.378, 0.921, 7.399], [2.767, 9.639, 5.727], [0.824, 3.695, 5.833], [0.904, 6.833, 9.657], [8.503, 2.313, 5.702], [7.663, 8.508, 8.292], [5.912, 1.95, 10.205]], "O": [[6.662, 9.306, 1.72], [2.743, 2.96, 8.605], [9.48, 5.793, 6.43], [7.62, 3.381, 9.265], [0.152, 9.658, 9.346], [3.124, 5.415, 9.469], [8.277, 2.037, 1.934], [3.092, 4.606, 5.56], [2.08, 0.802, 10.039], [8.834, 7.237, 10.137], [9.78, 2.267, 10.198], [5.828, 2.541, 5.591], [9.808, 3.335, 3.57], [9.846, 4.819, 9.298], [7.544, 10.044, 5.803], [2.134, 4.694, 2.362], [5.713, 4.859, 1.307], [9.293, 0.288, 7.442], [4.439, 5.686, 7.181], [3.573, 7.04, 5.508], [7.413, 7.426, 5.871], [0.681, 8.703, 6.909], [3.845, 0.548, 8.126], [6.949, 1.085, 7.913], [0.69, 5.949, 4.363]], "Si": [[0.32, 10.064, 7.699], [2.835, 8.51, 2.055], [3.741, 3.898, 9.517], [4.169, 7.217, 3.956], [7.354, 7.103, 9.284], [1.108, 10.107, 0.302], [2.277, 6.617, 8.707], [8.575, 3.577, 2.497], [5.836, 4.978, 7.574], [7.884, 6.033, 6.588], [3.495, 0.842, 2.804], [2.277, 8.175, 6.634], [5.672, 8.734, 0.552], [10.118, 2.578, 4.99], [8.023, 0.934, 6.686], [5.353, 6.492, 1.465], [6.659, 0.581, 9.479], [7.181, 3.381, 5.21], [3.084, 3.411, 2.22], [0.579, 5.444, 5.913], [1.952, 0.799, 5.771], [2.536, 1.368, 8.574], [4.46, 2.372, 4.764], [4.397, 9.397, 8.229], [9.091, 1.174, 0.823], [8.99, 3.678, 10.054], [4.438, 9.667, 5.287], [1.415, 6.074, 2.894], [9.958, 5.916, 0.177], [1.082, 0.762, 2.939], [5.699, 4.516, 2.946], [6.981, 8.767, 6.711]]}}, "structure_relaxed_by_dft": {"cubic_cell_side_angstrom": 10.385, "positions_angstrom": {"Al": [[8.84, 9.05, 9.524], [5.665, 10.057, 2.893]], "B": [[6.281, 3.116, 9.438], [4.789, 1.925, 0.711], [1.131, 7.391, 0.528], [3.318, 5.785, 6.307], [2.265, 3.495, 5.709]], "N": [[3.106, 8.147, 8.188], [5.297, 3.912, 8.788], [2.378, 9.965, 2.852], [1.877, 6.267, 6.943], [7.201, 3.894, 3.531], [8.12, 0.142, 10.264], [2.948, 2.224, 5.588], [6.262, 7.149, 0.17], [3.812, 3.093, 0.663], [4.318, 7.975, 1.315], [4.628, 0.732, 4.227], [6.851, 4.726, 6.138], [7.139, 5.914, 8.152], [1.779, 8.637, 0.746], [0.082, 0.384, 1.538], [4.424, 3.413, 3.368], [0.459, 6.578, 1.553], [4.697, 0.837, 1.663], [4.91, 8.716, 3.974], [5.26, 6.148, 3.223], [5.483, 9.65, 9.543], [5.286, 9.19, 6.74], [2.636, 7.21, 3.113], [2.253, 2.018, 2.695], [8.915, 4.558, 1.13], [0.579, 1.054, 4.626], [1.373, 0.921, 7.387], [2.778, 9.635, 5.723], [0.824, 3.685, 5.831], [0.899, 6.834, 9.644], [8.491, 2.312, 5.694], [7.655, 8.491, 8.281], [5.898, 1.946, 10.182]], "O": [[6.653, 9.296, 1.728], [2.732, 2.967, 8.582], [9.465, 5.786, 6.424], [7.611, 3.378, 9.243], [0.162, 9.636, 9.323], [3.121, 5.423, 9.464], [8.269, 2.036, 1.927], [3.099, 4.593, 5.559], [2.081, 0.807, 10.022], [8.827, 7.231, 10.124], [9.775, 2.264, 10.181], [5.817, 2.538, 5.593], [9.795, 3.342, 3.565], [9.851, 4.809, 9.283], [7.528, 10.034, 5.787], [2.121, 4.688, 2.374], [5.715, 4.85, 1.311], [9.281, 0.274, 7.423], [4.441, 5.702, 7.162], [3.515, 7.051, 5.511], [7.404, 7.417, 5.866], [0.694, 8.687, 6.874], [3.845, 0.556, 8.111], [6.941, 1.087, 7.9], [0.69, 5.945, 4.371]], "Si": [[0.324, 10.043, 7.675], [2.834, 8.502, 2.056], [3.725, 3.9, 9.505], [4.156, 7.209, 3.961], [7.345, 7.09, 9.276], [1.114, 10.094, 0.297], [2.265, 6.621, 8.699], [8.561, 3.576, 2.492], [5.824, 4.976, 7.564], [7.872, 6.025, 6.585], [3.487, 0.84, 2.792], [2.297, 8.163, 6.604], [5.666, 8.724, 0.556], [10.107, 2.576, 4.984], [8.014, 0.936, 6.672], [5.356, 6.487, 1.473], [6.655, 0.58, 9.467], [7.169, 3.377, 5.205], [3.072, 3.409, 2.213], [0.579, 5.429, 5.92], [1.948, 0.794, 5.756], [2.529, 1.372, 8.554], [4.452, 2.369, 4.758], [4.391, 9.388, 8.224], [9.081, 1.168, 0.817], [8.981, 3.673, 10.032], [4.445, 9.663, 5.286], [1.402, 6.071, 2.895], [9.946, 5.909, 0.179], [1.076, 0.763, 2.934], [5.686, 4.504, 2.951], [6.972, 8.757, 6.705]]}}, "notes_on_the_results": {"known_limit": "Over the 6 cells of amorphous Si₈₂B₁₃Al₅ oxynitride with 56% N, 3 of the 31 B atoms have only two neighbours. The learned potential's fast quench often leaves such atoms, so boron's coordination here, and the properties that depend on it, needn't be a real glass's."}, "run_times": ["melt and quench on the learned potential PET-MAD-S 1.6 (with VASP's single points, to correct its pressure), 6 runs (97 to 102 atoms): 5,010 to 5,530 s each on 4 vCPUs (AMD EPYC).", "r²SCAN+rVV10 relaxation in VASP, 6 runs (97 to 102 atoms): 261 to 1,954 s each on 16 vCPUs (AMD EPYC, Intel Xeon).", "r²SCAN response to a field in VASP, 4 runs (97 to 102 atoms): 513 to 1,349 s each on 16 vCPUs (AMD EPYC, Intel Xeon).", "r²SCAN+rVV10 force constants in VASP, 4 runs (97 to 102 atoms): 352 to 692 s each on 16 vCPUs (AMD EPYC, Intel Xeon).", "r²SCAN+rVV10 elastic constants in VASP, 6 runs (97 to 102 atoms): 485 to 932 s each on 16 vCPUs (AMD EPYC, Intel Xeon).", "HSE06 levels in VASP, 4 runs (97 to 102 atoms): 99 to 129 s each on 16 vCPUs (AMD EPYC, Intel Xeon).", "r²SCAN optical spectrum in VASP, 4 runs (97 to 102 atoms): 359 to 532 s each on 16 vCPUs (AMD EPYC, Intel Xeon)."]}